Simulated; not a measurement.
{"formula": "ZrNi8Zn3", "space_group": "P3m1", "property": "relaxed structure and formation energy", "method": {"name": "r²SCAN", "program": "dft", "known_error": "On magnetic metals in our tests, it missed measured formation enthalpies by 0.08 eV per atom and volumes by 2% on average. Its competing phases and elements may have used any of our builds. Put on one zero, their energies agreed within 0.13 meV per atom in nine of ten, but about one magnetic run in fifty ended in another state."}, "notes": ["A learned potential took the relaxation's first steps, and DFT finished it. No distortion of lower symmetry was looked for, except any that an order of spins or orbitals brings, so the crystal may be unstable against one.", "The hull is built from a list of measured and predicted phases of these elements, in the same method. Most of those were relaxed by a learned potential and then loosely by DFT, which in a few left the potential's cell as it was.", "In our tests the cohesive energies of 22 transition metals missed by 0.4 eV per atom on average, and a compound carries its elements' errors in proportion.", "The states at the Fermi level are averaged over about 0.1 eV.", "A label such as Ni1 counts that element's sites, in the structure's order.", "The formation energy is relative to ω-Zr (lower in r²SCAN than its usual form), ferromagnetic fcc Ni and hcp Zn.", "Our list of phases has no other structure of this formula, so none was compared."], "caution": "Some of these results are doubtful; see the notes after them.", "values": {"formation_energy_eV_per_atom": -0.181, "energy_above_hull_meV_per_atom": 103, "cohesive_energy_eV_per_atom": 4.13, "band_gap_eV": 0.0, "states_at_fermi_level_per_eV_per_atom": 0.87, "unenhanced_sommerfeld_coefficient_mJ_per_K2_per_mol_of_atoms": 2.04, "density_g_per_cm3": 8.55, "volume_Å3_per_atom": 12.24, "magnetic_order": "ferromagnetic", "kind_of_order_is_decided_in_this_method": false, "net_moment_μB_per_formula_unit": 1.9, "dimensions_of_bonding": 3, "is_polar": true, "nearest_neighbours_Å": {"Ni–Ni": 2.31, "Ni–Zn": 2.63, "Zr–Ni": 2.73}, "neighbours": {"Zr": "12 Ni (6 at 2.73, 3 at 2.78 and 3 at 2.83 Å) and 4 Zn (1 at 2.91 and 3 at 2.97 Å)", "Ni1": "6 Ni (3 at 2.36 and 3 at 2.39 Å), 3 Zr at 2.78 Å and 3 Zn at 2.79 Å [icosahedron]", "Ni2": "6 Ni (3 at 2.33 and 3 at 2.35 Å) and 6 Zn (3 at 2.74 and 3 at 2.75 Å) [icosahedron]", "Ni3": "6 Ni at 2.33 to 2.38 Å, 5 Zn (1 at 2.63, 2 at 2.69 and 2 at 2.77 Å) and 1 Zr at 2.83 Å [icosahedron]", "Ni4": "6 Ni (2 at 2.31, 1 at 2.33 and 3 at 2.39 Å), 4 Zn (1 at 2.69, 2 at 2.81 and 1 at 2.90 Å) and 2 Zr at 2.73 Å [icosahedron]", "Zn1": "12 Ni (3 at 2.63, 3 at 2.74 and 6 at 2.81 Å), 3 Zn at 2.83 Å and 1 Zr at 2.91 Å", "Zn2": "12 Ni (6 at 2.69, 3 at 2.79 and 3 at 2.90 Å), 1 Zn at 2.76 Å and 3 Zr at 2.97 Å", "Zn3": "12 Ni (3 at 2.69, 3 at 2.75 and 6 at 2.77 Å) and 4 Zn (1 at 2.76 and 3 at 2.83 Å)"}, "lowest_mixture_of_other_formulas": [{"formula": "ZrNi4Zn", "space_group": "F-43m", "share_of_atoms": 0.5, "formation_energy_eV_per_atom": -0.399, "structure_is_from": "the Materials Project"}, {"formula": "NiZn", "space_group": "P4/mmm", "share_of_atoms": 0.333, "formation_energy_eV_per_atom": -0.254, "structure_is_from": "the Materials Project"}, {"formula": "Ni", "share_of_atoms": 0.167}], "energy_above_that_mixture_meV_per_atom": 103}, "structure": {"cell": {"a": 4.705, "c": 7.664}, "sites": [["Zr", "1a", 0, 0, 0], ["Ni", "1b", "1/3", "2/3", 0.0745], ["Ni", "1b", "1/3", "2/3", 0.5748], ["Ni", "3d", 0.1647, 0.8353, 0.3256], ["Ni", "3d", 0.5027, 0.4973, 0.8205], ["Zn", "1a", 0, 0, 0.6205], ["Zn", "1c", "2/3", "1/3", 0.1563], ["Zn", "1c", "2/3", "1/3", 0.5165]], "relaxed_in": "r²SCAN", "before_relaxation": {"source": "a calculated one from the Alexandria database", "space_group": "P3m1", "cell": {"a": 4.769, "c": 7.732}, "sites": [["Zr", "1a", 0, 0, 0], ["Ni", "1b", "1/3", "2/3", 0.0736], ["Ni", "1b", "1/3", "2/3", 0.5737], ["Ni", "3d", 0.1643, 0.8357, 0.3245], ["Ni", "3d", 0.5027, 0.4973, 0.8206], ["Zn", "1a", 0, 0, 0.6199], ["Zn", "1c", "2/3", "1/3", 0.1526], ["Zn", "1c", "2/3", "1/3", 0.5154]]}}, "notes_on_the_results": {"notes": ["The magnetic order is undecided, since the lowest states are too close to rank with confidence. DFT often gives a metal weak moments that the real one lacks, so this one's may not be real."]}, "run_times": {"relaxation_and_ground_state": ["The learned potential PET-OMat, first guess at the structure, which DFT may not use (12 atoms): 9 s on 4 vCPUs (Intel Xeon).", "r²SCAN single point, 9 runs (12 atoms): from 18 s (288 k-points, light settings) to 62 s (288 k-points, spin-polarised, light settings) on 4 vCPUs (Intel Xeon), summing to 6.1 min.", "r²SCAN single point, 37 runs (spin-polarised): from 14 s (12 atoms, 288 k-points, light settings) to 90 s (24 atoms, 144 k-points, light settings) on 16 vCPUs, summing to 22 min.", "r²SCAN relaxation, 2 runs (12 atoms): 24 s (756 k-points, 4 steps) and 35 s (288 k-points, spin-polarised, 5 steps) on 16 vCPUs (Intel Xeon).", "r²SCAN single point, 2 runs (12 atoms, 288 k-points, spin-polarised, light settings): 8.2 to 9.4 min each on 4 vCPUs (Intel Xeon).", "r²SCAN single point, 4 runs (spin-polarised, light settings): from 3.9 min (24 atoms, 144 k-points) to 11 min (12 atoms, 288 k-points) on 16 vCPUs (Intel Xeon), summing to 33 min.", "r²SCAN single point with band energies (12 atoms, 756 k-points, bands at 190 k-points, spin-polarised): 29 s on 16 vCPUs (AMD EPYC).", "Together these used 17 vCPU-hours."]}}